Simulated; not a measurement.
{"material": "Na(110) on HfSi(111) (FeB structure)", "family": "metal films on silicides and a germanide", "design": {"metal": "Na(110)", "substrate": "HfSi(111)"}, "interface": "Na(110) on HfSi(111) (FeB structure)", "metal_structure": "bcc", "model": "A clean film on a clean face, at 0 K. It is strained to a common cell with at least six of its atoms to a layer, and never to a smaller one or a multiple of that, even where the two lattices match, so it usually meets the face at many different sites. The work of adhesion is the work to part them, or twice the metal's surface energy if that is less. The contact angle follows from it by the Young–Dupré equation.", "method": "r²SCAN+rVV10 with PAW at 450 eV, in the DFT code. The learned potential PET-MAD searched for the face's reconstruction and the film's placing, and DFT relaxed the lowest that it found, with the ceramic's lower half held and the film's outer layers rigid. There is no dipole correction. Each material's crystal and surface energy, and an insulator's band edges, were calculated once beforehand, and aren't among this design's timed runs.", "check_against_measurements": {"summary": "No measurement of wetting was found for these crystals, so the values are unchecked. On insulating oxides and halides, the same method's changes were 0.73 J/m² off, against 0.84 for predicting none.", "properties": {}}, "caution": "Some of these results are doubtful; see the notes after them.", "work_of_adhesion_J_per_m2": 0.53, "work_to_part_J_per_m2": 1.09, "work_to_part_before_sides_relax_J_per_m2": 1.2, "work_to_part_by_PET_MAD_J_per_m2": 0.93, "given_back_as_sides_relax_J_per_m2": {"film": 0.09, "ceramic": 0.02}, "contact_angle_degrees": 0, "metal_surface_energy_J_per_m2": 0.26, "ceramic_surface_energy_mean_of_both_faces_J_per_m2": 2.16, "first_layer_above_highest_ceramic_atom_angstrom": 1.84, "first_layer_to_nearest_ceramic_atom": {"Na–Si": {"least_angstrom": 2.84, "mean_angstrom": 3.06, "film_atoms": 12, "film_atoms_near_the_least": 10, "near_means_within_angstrom": 0.35}, "Na–Hf": {"least_angstrom": 3.24, "mean_angstrom": 3.52, "film_atoms": 12, "film_atoms_near_the_least": 8, "near_means_within_angstrom": 0.35}}, "in_the_top_angstrom_of_a_cell_of_the_bare_face": "2 Si and 1 Hf", "area_angstrom2": 144.7, "film_principal_strains": [0.0298, -0.0653], "angle_as_laid_between_film_shortest_in_plane_bond_and_face_shortest_repeat_degrees": 9.9, "k_mesh": [3, 2, 1], "crystals": ["HfSi is indexed in Pnma, with a = 6.851 Å, b = 3.763 Å, c = 5.215 Å, as DFT relaxed it. It started from the Crystallography Open Database's entry 1538648, which PET-MAD relaxed first."], "structure_relaxed_by_PET_MAD": {"cell_angstrom": [[-6.005, -6.171, 0.0], [11.44, -12.342, 0.0], [0.0, 0.0, 29.831]], "elements": ["Si", "Si", "Si", "Hf", "Hf", "Hf", "Si", "Si", "Si", "Hf", "Hf", "Hf", "Hf", "Hf", "Hf", "Si", "Si", "Si", "Hf", "Hf", "Hf", "Si", "Si", "Si", "Si", "Si", "Si", "Hf", "Hf", "Hf", "Si", "Si", "Si", "Hf", "Hf", "Hf", "Hf", "Hf", "Hf", "Si", "Si", "Si", "Hf", "Hf", "Hf", "Si", "Si", "Si", "Si", "Si", "Si", "Hf", "Hf", "Hf", "Si", "Si", "Si", "Hf", "Hf", "Hf", "Hf", "Hf", "Hf", "Si", "Si", "Si", "Hf", "Hf", "Hf", "Si", "Si", "Si", "Na", "Na", "Na", "Na", "Na", "Na", "Na", "Na", "Na", "Na", "Na", "Na", "Na", "Na", "Na", "Na", "Na", "Na", "Na", "Na", "Na", "Na", "Na", "Na", "Na", "Na", "Na", "Na", "Na", "Na", "Na", "Na", "Na", "Na", "Na", "Na", "Na", "Na", "Na", "Na", "Na", "Na", "Na", "Na", "Na", "Na", "Na", "Na"], "positions_angstrom": [[0.129, -6.635, 5.5], [9.757, -12.806, 5.5], [1.94, -12.806, 5.5], [-2.4, -6.134, 6.208], [7.229, -12.305, 6.208], [5.417, -6.134, 6.208], [3.246, -4.64, 6.098], [6.87, -16.982, 6.098], [5.058, -10.811, 6.098], [-0.644, -8.987, 6.578], [-2.455, -2.816, 6.578], [7.173, -8.987, 6.578], [2.41, -10.435, 6.808], [0.598, -4.265, 6.808], [4.222, -16.606, 6.808], [-3.293, -8.578, 6.83], [6.336, -14.749, 6.83], [4.524, -8.578, 6.83], [0.514, -0.835, 7.178], [4.138, -13.176, 7.178], [2.326, -7.006, 7.178], [-0.227, -6.695, 7.841], [9.402, -12.865, 7.841], [1.585, -12.865, 7.841], [0.206, -10.888, 8.232], [-1.606, -4.717, 8.232], [8.023, -10.888, 8.232], [3.603, -4.425, 8.848], [-4.214, -4.425, 8.848], [5.415, -10.596, 8.848], [1.386, -2.893, 8.978], [5.009, -15.235, 8.978], [3.197, -9.064, 8.978], [-2.412, -7.248, 9.264], [7.216, -13.418, 9.264], [5.404, -7.248, 9.264], [0.623, -8.586, 9.581], [-1.205, -2.427, 9.575], [2.431, -14.76, 9.584], [-5.019, -6.834, 9.842], [4.617, -12.997, 9.854], [2.81, -6.822, 9.86], [2.427, -11.44, 9.984], [0.614, -5.266, 9.989], [10.239, -11.446, 9.98], [-0.194, -11.118, 10.558], [-2.013, -4.942, 10.562], [7.629, -11.13, 10.572], [-1.585, -9.172, 10.985], [8.029, -15.352, 10.992], [6.238, -9.17, 10.999], [1.856, -2.676, 11.674], [5.46, -15.044, 11.625], [3.679, -8.854, 11.659], [1.507, -7.274, 11.983], [-0.368, -1.145, 11.916], [3.296, -13.457, 11.984], [3.644, -5.429, 12.032], [-4.194, -5.491, 12.007], [5.453, -11.615, 12.017], [-1.158, -6.843, 12.203], [8.418, -13.046, 12.291], [0.625, -13.01, 12.245], [2.805, -11.235, 12.73], [0.988, -5.047, 12.743], [4.608, -17.419, 12.717], [0.642, -9.728, 12.604], [-1.237, -3.605, 12.672], [8.456, -9.736, 12.623], [-1.89, -9.171, 13.358], [7.608, -15.457, 13.337], [5.903, -9.235, 13.377], [13.194, -26.084, 15.325], [12.941, -29.786, 15.335], [7.351, -22.28, 15.183], [9.459, -25.724, 14.825], [9.133, -28.9, 15.287], [16.559, -25.924, 14.598], [5.219, -16.494, 15.383], [5.409, -19.593, 14.796], [6.014, -25.664, 15.104], [11.221, -23.028, 15.536], [2.548, -20.876, 15.914], [8.695, -18.219, 15.116], [14.078, -24.453, 18.42], [14.584, -27.948, 18.302], [10.094, -20.588, 18.215], [10.69, -24.34, 18.566], [11.085, -27.8, 18.212], [11.39, -31.44, 18.244], [6.643, -16.472, 18.55], [6.735, -19.999, 18.226], [7.403, -23.682, 18.403], [7.565, -27.17, 18.252], [3.477, -19.078, 18.5], [4.114, -23.015, 18.295], [12.508, -26.099, 21.355], [12.913, -29.698, 21.355], [8.694, -21.985, 21.355], [9.1, -25.584, 21.355], [9.505, -29.184, 21.355], [15.916, -26.613, 21.355], [4.881, -17.871, 21.355], [5.286, -21.47, 21.355], [5.692, -25.07, 21.355], [12.102, -22.499, 21.355], [1.878, -20.956, 21.355], [8.289, -18.385, 21.355], [14.009, -24.556, 24.331], [14.414, -28.156, 24.331], [10.196, -20.442, 24.331], [10.601, -24.042, 24.331], [11.006, -27.641, 24.331], [11.412, -31.241, 24.331], [6.382, -16.328, 24.331], [6.788, -19.928, 24.331], [7.193, -23.527, 24.331], [7.598, -27.127, 24.331], [3.38, -19.414, 24.331], [3.785, -23.013, 24.331]]}, "structure_relaxed_by_DFT": {"cell_angstrom": [[-6.005, -6.171, 0.0], [11.44, -12.342, 0.0], [0.0, 0.0, 29.831]], "elements": ["Si", "Si", "Si", "Hf", "Hf", "Hf", "Si", "Si", "Si", "Hf", "Hf", "Hf", "Hf", "Hf", "Hf", "Si", "Si", "Si", "Hf", "Hf", "Hf", "Si", "Si", "Si", "Si", "Si", "Si", "Hf", "Hf", "Hf", "Si", "Si", "Si", "Hf", "Hf", "Hf", "Hf", "Hf", "Hf", "Si", "Si", "Si", "Hf", "Hf", "Hf", "Si", "Si", "Si", "Si", "Si", "Si", "Hf", "Hf", "Hf", "Si", "Si", "Si", "Hf", "Hf", "Hf", "Hf", "Hf", "Hf", "Si", "Si", "Si", "Hf", "Hf", "Hf", "Si", "Si", "Si", "Na", "Na", "Na", "Na", "Na", "Na", "Na", "Na", "Na", "Na", "Na", "Na", "Na", "Na", "Na", "Na", "Na", "Na", "Na", "Na", "Na", "Na", "Na", "Na", "Na", "Na", "Na", "Na", "Na", "Na", "Na", "Na", "Na", "Na", "Na", "Na", "Na", "Na", "Na", "Na", "Na", "Na", "Na", "Na", "Na", "Na", "Na", "Na"], "positions_angstrom": [[0.129, -6.635, 5.5], [9.757, -12.806, 5.5], [1.94, -12.806, 5.5], [-2.4, -6.134, 6.208], [7.229, -12.305, 6.208], [5.417, -6.134, 6.208], [3.246, -4.64, 6.098], [6.87, -16.982, 6.098], [5.058, -10.811, 6.098], [-0.644, -8.987, 6.578], [-2.455, -2.816, 6.578], [7.173, -8.987, 6.578], [2.41, -10.435, 6.808], [0.598, -4.265, 6.808], [4.222, -16.606, 6.808], [-3.293, -8.578, 6.83], [6.336, -14.749, 6.83], [4.524, -8.578, 6.83], [0.514, -0.835, 7.178], [4.138, -13.176, 7.178], [2.326, -7.006, 7.178], [-0.227, -6.695, 7.841], [9.402, -12.865, 7.841], [1.585, -12.865, 7.841], [0.206, -10.888, 8.232], [-1.606, -4.717, 8.232], [8.023, -10.888, 8.232], [3.603, -4.425, 8.848], [-4.214, -4.425, 8.848], [5.415, -10.596, 8.848], [1.386, -2.893, 8.978], [5.009, -15.235, 8.978], [3.197, -9.064, 8.978], [-2.412, -7.248, 9.264], [7.216, -13.418, 9.264], [5.404, -7.248, 9.264], [0.633, -8.596, 9.577], [-1.199, -2.437, 9.565], [2.439, -14.774, 9.579], [-5.015, -6.83, 9.832], [4.618, -12.995, 9.845], [2.814, -6.816, 9.856], [2.427, -11.454, 9.974], [0.614, -5.278, 9.977], [10.242, -11.459, 9.972], [-0.194, -11.128, 10.571], [-2.015, -4.951, 10.569], [7.634, -11.145, 10.585], [-1.581, -9.176, 10.979], [8.03, -15.358, 10.992], [6.236, -9.181, 10.991], [1.856, -2.674, 11.648], [5.458, -15.045, 11.608], [3.677, -8.858, 11.64], [1.507, -7.292, 11.979], [-0.379, -1.17, 11.905], [3.292, -13.48, 11.974], [3.621, -5.411, 12.033], [-4.221, -5.489, 12.0], [5.435, -11.612, 12.01], [-1.148, -6.863, 12.172], [8.416, -13.072, 12.286], [0.626, -13.038, 12.221], [2.8, -11.267, 12.734], [0.98, -5.062, 12.738], [4.598, -17.448, 12.72], [0.631, -9.741, 12.607], [-1.255, -3.622, 12.672], [8.435, -9.747, 12.626], [-1.905, -9.163, 13.334], [7.592, -15.478, 13.326], [5.888, -9.238, 13.362], [13.158, -26.012, 15.299], [12.887, -29.73, 15.378], [7.364, -22.308, 15.201], [9.437, -25.767, 14.811], [9.092, -28.92, 15.316], [16.535, -25.946, 14.583], [5.202, -16.552, 15.385], [5.374, -19.665, 14.767], [5.995, -25.625, 15.059], [11.111, -22.935, 15.577], [2.5, -20.879, 15.907], [8.66, -18.273, 15.112], [14.08, -24.44, 18.43], [14.589, -27.952, 18.262], [10.125, -20.544, 18.307], [10.688, -24.346, 18.541], [11.089, -27.84, 18.29], [11.392, -31.477, 18.243], [6.63, -16.508, 18.536], [6.735, -20.019, 18.219], [7.423, -23.656, 18.416], [7.587, -27.136, 18.207], [3.449, -19.098, 18.521], [4.108, -23.001, 18.251], [12.521, -26.098, 21.335], [12.927, -29.698, 21.335], [8.708, -21.984, 21.335], [9.113, -25.584, 21.335], [9.519, -29.183, 21.335], [15.929, -26.612, 21.335], [4.894, -17.87, 21.335], [5.3, -21.47, 21.335], [5.705, -25.069, 21.335], [12.116, -22.498, 21.335], [1.892, -20.956, 21.335], [8.302, -18.384, 21.335], [14.023, -24.555, 24.311], [14.428, -28.155, 24.311], [10.209, -20.441, 24.311], [10.615, -24.041, 24.311], [11.02, -27.641, 24.311], [11.426, -31.24, 24.311], [6.396, -16.328, 24.311], [6.801, -19.927, 24.311], [7.207, -23.527, 24.311], [7.612, -27.126, 24.311], [3.393, -19.413, 24.311], [3.799, -23.012, 24.311]]}, "work_of_adhesion_is_capped": "The calculated work to part is larger than the metal's own work of cohesion, so the work of adhesion is the latter. The work to part is the interface's, and a margin of under about 0.1 J/m² doesn't settle which would break first.", "notes_on_the_results": {"warnings": ["The first layer's atoms have moved sideways against one another by 0.9 Å in rms, so that layer has turned or rearranged under the rest of the film, and the results are for that structure. In PET-MAD this placing takes 0.93 J/m² to part, against a median of 0.91 for all 16."]}, "run_times": ["search of a film's placings with PET-MAD (120 atoms): 90 s on 16 vCPUs (AMD EPYC).", "r²SCAN+rVV10 relaxation of a slab, 5 runs (48 to 120 atoms): 39 to 605 s each on 16 vCPUs (AMD EPYC, Intel Xeon)."]}